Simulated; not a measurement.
{"formula": "CePO4", "space_group": "P2_1/c", "property": "relaxed structure and ground state", "method": {"name": "vdW-DF3-opt2", "program": "VASP 6.6.1", "in_general": "The crystal is relaxed with density functional theory in VASP, a plane-wave PAW code, using vdW-DF3-opt2, a nonlocal van der Waals functional, with spin. DFT starts from a learned potential's guess (PET-MAD or PET-OMat) where that lies near the starting structure, and from the starting structure too where the guess goes far. A few collinear magnetic orders are tried wherever a moment survives, and the relaxation keeps the starting symmetry unless such an order lowers it. All this is at 0 K, for perfectly ordered crystals, without zero-point energy, spin–orbit coupling or a Hubbard U. VASP gives the energies, forces and stresses, and our own optimiser moves the atoms and the cell, with the stress corrected for the finite cutoff.", "caveats": ["A partly filled f shell can have several states, which VASP didn't search, so this one may not be the lowest. We haven't tested this functional against measurements on such crystals."]}, "notes": ["Ce's 4f electrons are in the valence. Functionals often place such levels poorly, and we haven't tested vdW-DF3-opt2 on them.", "A partly filled f shell can have several states, which VASP didn't search, so this one may not be the lowest. We haven't tested this functional against measurements on such crystals."], "caution": "Some of these results are doubtful; see the notes after them.", "structure": {"cell": {"a": 6.47, "b": 7.025, "c": 8.213, "beta": 126.42}, "sites": [["Ce", "4e", 0.1811, 0.1588, 0.2829], ["P", "4e", 0.3089, 0.6637, 0.1953], ["O", "4e", 0.1159, 0.6669, 0.6173], ["O", "4e", 0.1932, 0.5058, 0.2505], ["O", "4e", 0.3327, 0.607, 0.0245], ["O", "4e", 0.4132, 0.2141, 0.1263]], "relaxed_in": "vdW-DF3-opt2", "starting_structure": "a measured one from the Crystallography Open Database", "before_relaxation": {"space_group": "P2_1/c", "cell": {"a": 6.465, "b": 7.016, "c": 8.215, "beta": 126.52}, "sites": [["Ce", "4e", 0.1817, 0.1591, 0.2818], ["P", "4e", 0.3077, 0.6635, 0.1953], ["O", "4e", 0.1171, 0.668, 0.6189], ["O", "4e", 0.195, 0.5055, 0.2492], ["O", "4e", 0.3297, 0.6054, 0.0255], ["O", "4e", 0.416, 0.2164, 0.1268]]}}, "values": {"volume_Å3_per_atom": 12.51, "density_g_per_cm3": 5.2, "formation_energy_eV_per_atom": -3.088, "band_gap_eV": 0.13, "least_direct_gap_eV": 0.13, "magnetic_order": "ferromagnetic", "net_spin_moment_μB_per_formula_unit": 1.0, "largest_atomic_spin_moment_μB": 0.94}, "measured": ["Measured at an unlisted temperature: a = 6.465 Å, b = 7.016 Å, c = 8.215 Å and β = 126.52° (Ni et al., American Mineralogist 80, 21, 1995; COD 9001648). The relaxed volume is 0.3% larger. In the measured cell, the relaxed fractional coordinates put every atom within 0.03 Å of its measured place."], "notes_on_the_results": {"notes": ["Relaxed CePO₄: space group P2_1/c, 24 atoms in the primitive cell, 12.51 Å³ per atom, 5.20 g/cm³", "Neighbours: Ce has 9 O at 2.44 to 2.78 Å [1 more O at 3.19 Å]. P has 4 O (1 at 1.54, 2 at 1.55 and 1 at 1.56 Å). O1 has 1 P at 1.56 Å and 3 Ce (1 at 2.57, 1 at 2.65 and 1 at 2.78 Å). O2 has 1 P at 1.55 Å and 2 Ce at 2.46 and 2.51 Å. O3 has 1 P at 1.55 Å and 2 Ce at 2.46 and 2.57 Å. O4 has 1 P at 1.54 Å and 2 Ce at 2.44 and 2.52 Å.", "Formation energy: −3.088 eV per atom, from fcc Ce (space group Fm-3m), black P (space group Cmce; measured enthalpies usually start from red P or else from white P, which lies higher) and O₂ molecules.", "Magnetism: undecided, since the lowest states are too close to rank with confidence. The results here are for one of them, which is ferromagnetic, with a net moment of 1.00 μB per formula unit (μ₀M = 0.155 T). The moments within atomic spheres, whose radii are about 0.4 of each atom's shortest bond and so grow with it, are Ce 0.94 μB.", "This is the lowest state found from eight collinear starts. On the structure relaxed from parallel spins, rougher runs with fewer k-points give the states these energies in meV per Ce, by the share of Ce–Ce pairs that are opposed: parallel, 0; none at 4.08 Å, all at 4.15 Å, none at 4.30 Å and all at 5.37 Å, +1.2; none at 4.08 Å, all at 4.15 Å, all at 4.30 Å and all at 5.37 Å, +1.2; none at 4.08 Å, none at 4.15 Å, all at 4.30 Å and none at 5.37 Å, +1.5; all at 4.08 Å, none at 4.15 Å, all at 4.30 Å and all at 5.37 Å, +3.1. The list leaves out further states, from +3.3 up.", "Band gap (vdW-DF3-opt2): 0.13 eV, direct, at the zone-boundary point k = (0.5, 0, 0). Both edges belong to the majority spin. Here k is in the reciprocal axes of the conventional cell."]}, "run_times": {"this_calculation": ["The learned potential PET-MAD, first guess at the structure, which DFT may not use (24 atoms): 14 s on 4 vCPUs (AMD EPYC).", "VASP, vdW-DF3-opt2 single point, 12 runs: from 88 s (24 atoms, 36 k-points, light settings) to 18 min (48 atoms, 18 k-points, spin-polarised, light settings) on 32 vCPUs, summing to 97 min.", "The learned potential PET-OMat, finite-difference Hessian to precondition DFT's relaxation (24 atoms): 14 s on 4 vCPUs (AMD EPYC).", "VASP, vdW-DF3-opt2 relaxation (24 atoms, 36 k-points, spin-polarised, 4 steps): 16 min on 32 vCPUs (AMD EPYC).", "VASP, vdW-DF3-opt2 single point with band energies (24 atoms, 72 k-points, bands at 189 k-points, spin-polarised): 18 min on 32 vCPUs (Intel Xeon).", "Together these used 70 vCPU-hours."]}}